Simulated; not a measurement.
{"formula": "Se2S", "space_group": "C2", "property": "refractive index and optical absorption", "method": {"name": "r²SCAN+rVV10 by independent particles, moved to HSE06's gap, without excitons, local fields, phonons or spin–orbit coupling", "program": "dft", "known_error": "In our tests on 54 crystals with direct gaps over 1.2 eV, it missed the refractive index measured below the gap by 3% on average, while Abbe numbers were about a quarter too high, and absorption near the edge was often only half the measured."}, "notes": ["Local fields would lower the index and the absorption most for light polarised perpendicular to its chains.", "The onsets share the error of HSE06's gap. In our tests on 150 semiconductors to which it gave 1 to 4 eV, HSE06 missed the measured gap by 0.3 eV on average, and was up to about 1 eV too narrow in ionic ones.", "Coordinates of k are in the reciprocal axes of the conventional cell.", "The remaining notes are on the crystal's structure and ground state.", "The gap in r²SCAN+rVV10 is typically 20 to 30% too narrow, by our tests."], "structure": {"cell": {"a": 7.288, "b": 4.448, "c": 4.824, "beta": 90.69}, "sites": [["Se", "4c", 0.1148, 0, 0.3256], ["S", "2a", 0, 0.6933, 0]], "relaxed_in": "r²SCAN+rVV10", "starting_structure": "a calculated one from the Alexandria database"}, "values": {"refractive_index_at_long_wavelengths": 2.84, "electronic_permittivity": 8.06, "refractive_index_at_589_nm": 3.29, "refractive_index_at_589_nm_by_polarisation": {"along b": 2.91, "nearly perpendicular to the bc plane": 3.17, "at 8° from c": 3.74}, "birefringence_at_long_wavelengths": 0.674, "birefringence_at_589_nm": 0.826, "abbe_number": null, "onset_of_direct_absorption_at_1_per_μm_eV": 2.26, "onset_above_band_gap_eV": 0.22, "onset_of_direct_absorption_at_10_per_μm_eV": 2.46, "direct_absorption_at_589_nm_per_μm": 0, "efficiency_of_an_ideal_solar_cell_0.5_μm_thick_by_direct_absorption_percent": 15.3}, "ground_state": {"method": "r²SCAN+rVV10", "program": "dft", "energy_above_hull_meV_per_atom": 35, "magnetic_order": "none"}, "notes_on_the_results": {"notes": ["Every transition is moved up by 0.61 eV, which makes the least direct gap 2.25 eV, as in HSE06. The band gap in HSE06 is 2.05 eV, and without phonons nothing is absorbed between the two.", "The transition across r²SCAN+rVV10's least direct gap, at a point near k = (1, 0.28, −0.5), is allowed: its Kane energy 2|p|²/m is 1.41 eV, as a mean over polarisations.", "Some polarisation reaches 1 per μm at 2.25 eV, and at 2.36 eV all of them do, a spread of 0.11 eV. The first polarisation lies at 17° from a and the last at 17° from c, 89° apart.", "Up to 9 eV, the mean ε₂, smoothed, has peaks of 3.9 at 2.6 eV and 17 at 4.2 eV.", "The mean index rises by 0.4484 from 656 to 486 nm, for an Abbe number of 5.1, which doesn't count, since the crystal absorbs at or near those wavelengths.", "Sunlight (AM1.5G) offers 13.6 mA/cm² above the band gap of 2.05 eV, of which a film 500 nm thick on a mirror, with no reflection at its front, absorbs 9.5 by direct transitions. With only the radiative loss of a perfect absorber with that gap, a film's efficiency would be 15.3%."]}, "run_times": {"this_property": ["HSE06 single point with band energies (3 atoms, 180 k-points, bands at 7 k-points): 19 s on 16 vCPUs (AMD EPYC).", "r²SCAN+rVV10 single point with independent-particle optics, 2 runs (3 atoms, 192 k-points): 11 s (1 k-point for the optics, 7 empty bands) and 65 s (15 empty bands) on 4 vCPUs (Intel Xeon).", "Together these used 10 vCPU-minutes."]}}